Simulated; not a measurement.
{"formula": "RbKV2O6", "space_group": "C2/c", "property": "spin–orbit splittings at the band edges", "method": {"name": "r²SCAN with spin–orbit coupling", "program": "dft", "known_error": "In our tests on 11 semiconductors with no atom heavier than tellurium, r²SCAN's split-off energies were typically 5% under the measured ones (in Carrier and Wei, arXiv:cond-mat/0403409), while its gaps are usually too narrow, and its spin splittings have had only one test against measurement (Sakano et al., arXiv:1205.3005)."}, "notes": ["The bands, and so the gap, were made self-consistent with spin–orbit coupling, with no atom moved.", "The crystal has an inversion, which with time reversal keeps every level twofold, so no band's spins are split.", "Coordinates of k are in the reciprocal axes of the conventional cell.", "The remaining notes are on the crystal's structure and ground state.", "In a chromate or an alkali metal's vanadate, the gap in r²SCAN can be too wide, as four were by 15 to 23% in our tests."], "values": {"r²SCAN_gap_without_the_coupling_eV": 3.41, "r²SCAN_gap_with_the_coupling_eV": 3.41, "valence_top_at": "zone-boundary point k = (0, 1, 0)", "conduction_bottom_at": "Γ", "valence_spin_splitting_meV": 0, "valence_spin_splitting_coefficient_α_eV_Å": 0, "conduction_spin_splitting_meV": 0, "conduction_spin_splitting_coefficient_α_eV_Å": 0}, "structure": {"cell": {"a": 10.943, "b": 11.813, "c": 5.501, "beta": 93.19}, "sites": [["Rb", "4e", 0, 0.1073, 0.25], ["K", "4e", 0, 0.692, 0.25], ["V", "8f", 0.2132, 0.4204, 0.2747], ["O", "8f", 0.1374, 0.3063, 0.1937], ["O", "8f", 0.1385, 0.1034, 0.726], ["O", "8f", 0.1705, 0.4644, 0.5719]], "relaxed_in": "r²SCAN", "starting_structure": "a calculated one from the Alexandria database"}, "ground_state": {"method": "r²SCAN", "program": "dft", "energy_above_hull_meV_per_atom": 17, "magnetic_order": "none"}, "notes_on_the_results": {"notes": ["Without the coupling, neither edge is a threefold level that lies clear of the other bands, so no split-off energy is given."]}, "run_times": {"this_property": ["r²SCAN+SOC single point with band energies (20 atoms, 30 k-points, with a search for the band edges over many further k-points): 37 s on 16 vCPUs (Intel Xeon)."]}}